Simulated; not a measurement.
{"material": "amorphous La₅₃Hf₄₇ oxide", "family": "optical oxide films and glasses", "design": {"base": "La", "second": "Hf", "second_percent": 47, "third": null, "third_percent": 0, "fourth": null, "fourth_percent": 0}, "nominal_atomic_percent": {"Hf": 17.18, "La": 19.38, "O": 63.44}, "method": "One cell of this glass, which learned potentials quenched from the melt and DFT then relaxed. One cell's values scatter about the glass's. Springs kept the hot anions from pairing. So fast a quench leaves more disorder than a real glass has, and the composition may really crystallise or unmix. VASP then calculated the cells in r²SCAN+rVV10 at one k-point, without spin. A learned potential proposes how the ions follow a strain or a field, and directions in which it slides are pinned. That can leave one cell's modulus a fifth too high. The moduli are Voigt's averages, an upper bound. Neighbours are counted within 1.32 times the cation's usual distance to its three nearest anions, and their means are over the cations. The mean bond length averages each kind of bond's median. The formation energy is from the elements' crystals and molecules, with no correction. The electrons' responses are plain r²SCAN's. The spectrum is of independent electrons on a finer mesh, with the empty bands raised by HSE06's shift. Tauc's line is fitted where α is 30,000 to 200,000 per cm, and no gap is given where it ends well below the cells' lowest transitions. The index is at 633 nm, from ε∞ in a finite field, with that spectrum's dispersion.", "check_against_measurements": {"summary": "Against measurements on dense films and bulk glasses of oxides and oxynitrides, this method's mean error, and its root-mean-square error in a change, were: density 1% low and 5% (45 cases); Young's modulus 18% low and 21% (29 cases); index 1% high and 3% (34 cases); dielectric constant κ 3% low and 37% (76 cases); Tauc gap 13% low and 23% (31 cases, and 1 with no value). Over amorphous materials of all sorts, they were 1% high and 2% for 50 bond lengths, and 1% high and 13% for 53 coordination numbers. No formation energy or thermal conductivity was compared.", "properties": {"density": {"bar": "met", "least_change_taken_as_resolved": "12%"}, "Young's modulus": {"bar": "missed, with an error in a change of 21% (23% among films), against a bar of 11% and 64% for predicting no change", "least_change_taken_as_resolved": "26%"}, "refractive index": {"bar": "missed, with an error in a change of 4.1% among films, against a bar of 3.5% and 19% for predicting no change", "least_change_taken_as_resolved": "7%"}, "dielectric constant κ": {"bar": "missed, with an error in a change of 37% (45% among films), against a bar of 15% and 90% for predicting no change", "least_change_taken_as_resolved": "57%"}, "Tauc gap": {"bar": "missed, with an error in a change of 23%, against a bar of 9% and 39% for predicting no change", "least_change_taken_as_resolved": "26%"}, "mean bond length": {"bar": "missed, with an error in a change of 2.7% among films, against a bar of 2% and 22% for predicting no change", "least_change_taken_as_resolved": "4%"}, "mean coordination number": {"bar": "missed, with an error in a change of 13% (15% among films), against a bar of 10% and 69% for predicting no change", "least_change_taken_as_resolved": "17%"}}}, "known_limit": "In the comparison with measurements, five of nine films with much La or Zr had a calculated κ of 1.6 to 1.8 times the measured one, though two of LaLuO₃ had a third too little. So a rise in κ that comes from adding either may not be real.", "atoms_in_the_cell": {"Hf": 18, "La": 20, "O": 66}, "density_g_per_cm3": 7.423, "youngs_modulus_gpa": 113.237, "mean_coordination": 6.368, "mean_bond_length_angstrom": 2.306, "formation_energy_ev_per_atom": -3.768, "static_dielectric_constant": 19.905, "refractive_index": 2.041, "tauc_gap_ev": 5.424, "bulk_modulus_gpa": 108.219, "shear_modulus_gpa": 42.711, "electronic_dielectric_constant": 4.044, "hse06_gap_between_levels_at_gamma_ev": 5.087, "failures": [], "structure_from_the_learned_potential": {"cubic_cell_side_angstrom": 11.657, "positions_angstrom": {"Hf": [[6.977, 5.255, 9.03], [5.923, 4.598, 0.367], [0.601, 9.688, 8.023], [3.39, 2.355, 10.477], [1.418, 8.428, 2.328], [7.496, 2.101, 8.775], [1.141, 2.782, 1.67], [4.9, 1.27, 1.756], [6.259, 10.527, 7.572], [1.038, 11.193, 3.391], [3.189, 2.134, 4.328], [0.656, 6.028, 7.978], [5.84, 7.097, 5.997], [11.533, 8.172, 10.929], [9.636, 10.388, 1.791], [9.797, 1.973, 3.693], [0.557, 3.616, 5.695], [7.738, 7.801, 3.775]], "La": [[2.192, 5.536, 11.223], [0.02, 2.122, 9.168], [9.858, 0.112, 6.329], [8.699, 2.524, 0.464], [1.707, 11.102, 11.527], [6.699, 11.206, 4.289], [6.13, 10.842, 10.945], [9.01, 5.004, 5.759], [4.918, 8.716, 1.854], [11.387, 7.695, 5.183], [6.301, 3.879, 3.573], [3.738, 8.536, 9.144], [8.054, 7.321, 11.614], [3.491, 0.637, 7.553], [8.914, 8.348, 7.77], [3.646, 4.563, 7.139], [3.445, 9.258, 5.383], [10.584, 5.443, 2.367], [9.577, 11.156, 10.074], [2.849, 5.575, 3.644]], "O": [[5.416, 8.617, 7.336], [10.427, 1.6, 10.913], [7.924, 7.504, 5.94], [4.984, 11.028, 6.004], [0.229, 3.985, 7.756], [9.244, 1.352, 8.309], [10.799, 3.007, 2.04], [8.495, 9.644, 3.301], [1.186, 7.846, 7.246], [4.178, 3.895, 4.775], [11.125, 10.172, 0.032], [5.167, 1.533, 3.771], [10.526, 2.481, 5.606], [10.626, 8.955, 9.283], [7.55, 9.983, 9.132], [6.262, 2.631, 1.316], [2.443, 10.19, 1.905], [9.469, 6.837, 3.824], [11.05, 4.916, 4.694], [4.993, 5.152, 2.045], [3.165, 2.232, 2.179], [10.747, 9.54, 6.585], [6.945, 7.588, 1.958], [0.703, 6.822, 3.259], [2.136, 0.952, 9.606], [1.657, 5.337, 6.061], [5.729, 5.772, 7.553], [8.377, 9.881, 0.303], [7.656, 0.992, 10.555], [2.346, 2.452, 6.233], [7.933, 4.909, 0.859], [2.592, 0.211, 4.494], [5.873, 8.667, 4.393], [4.222, 0.846, 11.508], [9.188, 0.667, 2.025], [10.483, 6.458, 7.053], [4.025, 2.738, 8.668], [6.734, 5.892, 4.54], [1.533, 7.744, 0.439], [0.903, 0.734, 1.719], [6.033, 6.104, 10.696], [0.248, 6.382, 9.957], [8.338, 6.603, 9.287], [1.417, 9.348, 4.37], [3.937, 6.809, 5.548], [10.278, 7.308, 0.579], [1.534, 9.295, 9.876], [1.57, 3.002, 11.251], [11.489, 11.552, 8.33], [11.075, 0.341, 4.183], [3.231, 7.739, 2.953], [7.807, 3.869, 7.727], [4.096, 4.07, 11.226], [4.745, 8.912, 11.22], [5.677, 11.081, 1.875], [1.357, 4.81, 1.619], [11.382, 9.649, 2.575], [6.961, 3.574, 10.228], [6.22, 0.932, 7.888], [2.612, 5.845, 8.827], [7.854, 10.441, 6.362], [4.713, 10.656, 9.031], [8.677, 3.684, 3.66], [2.471, 10.178, 7.365], [8.32, 1.073, 4.682], [1.437, 3.107, 3.819]]}}, "structure_relaxed_by_dft": {"cubic_cell_side_angstrom": 11.638, "positions_angstrom": {"Hf": [[6.928, 5.248, 9.018], [5.929, 4.59, 0.377], [0.594, 9.671, 8.012], [3.391, 2.359, 10.446], [1.419, 8.416, 2.32], [7.473, 2.105, 8.768], [1.136, 2.779, 1.663], [4.895, 1.267, 1.753], [6.246, 10.5, 7.563], [1.043, 11.175, 3.385], [3.186, 2.12, 4.316], [0.653, 6.016, 7.979], [5.814, 7.074, 5.986], [11.526, 8.149, 10.916], [9.617, 10.362, 1.788], [9.791, 1.972, 3.685], [0.561, 3.607, 5.676], [7.729, 7.793, 3.781]], "La": [[2.186, 5.509, 11.204], [0.033, 2.123, 9.137], [9.842, 0.126, 6.325], [8.694, 2.528, 0.471], [1.701, 11.091, 11.494], [6.698, 11.189, 4.27], [6.118, 10.834, 10.922], [8.997, 4.98, 5.767], [4.929, 8.681, 1.859], [11.405, 7.654, 5.178], [6.297, 3.855, 3.577], [3.75, 8.492, 9.144], [8.027, 7.329, 11.561], [3.491, 0.641, 7.534], [8.903, 8.336, 7.748], [3.628, 4.56, 7.108], [3.444, 9.258, 5.38], [10.521, 5.433, 2.362], [9.559, 11.135, 10.066], [2.847, 5.561, 3.625]], "O": [[5.375, 8.61, 7.302], [10.431, 1.603, 10.893], [7.882, 7.49, 5.94], [4.988, 11.024, 5.992], [0.234, 3.985, 7.74], [9.228, 1.378, 8.29], [10.777, 3.001, 2.029], [8.473, 9.633, 3.295], [1.194, 7.831, 7.251], [4.18, 3.871, 4.784], [11.109, 10.14, 0.038], [5.159, 1.525, 3.763], [10.499, 2.496, 5.61], [10.602, 8.936, 9.276], [7.539, 9.938, 9.114], [6.266, 2.633, 1.326], [2.441, 10.186, 1.895], [9.464, 6.847, 3.844], [11.038, 4.908, 4.675], [4.988, 5.149, 2.053], [3.154, 2.219, 2.176], [10.742, 9.532, 6.563], [6.959, 7.551, 1.962], [0.697, 6.804, 3.222], [2.149, 0.953, 9.58], [1.631, 5.344, 6.039], [5.67, 5.79, 7.563], [8.349, 9.863, 0.301], [7.646, 0.994, 10.541], [2.334, 2.446, 6.22], [7.958, 4.911, 0.838], [2.599, 0.194, 4.494], [5.865, 8.658, 4.373], [4.235, 0.861, 11.48], [9.178, 0.661, 2.027], [10.461, 6.446, 7.051], [4.034, 2.755, 8.642], [6.723, 5.857, 4.554], [1.547, 7.722, 0.429], [0.893, 0.734, 1.716], [6.01, 6.102, 10.681], [0.232, 6.353, 9.951], [8.312, 6.573, 9.248], [1.421, 9.321, 4.344], [3.916, 6.796, 5.521], [10.25, 7.316, 0.586], [1.538, 9.275, 9.862], [1.571, 3.003, 11.22], [11.454, 11.526, 8.348], [11.082, 0.372, 4.204], [3.223, 7.731, 2.944], [7.746, 3.872, 7.699], [4.11, 4.056, 11.229], [4.777, 8.873, 11.2], [5.655, 11.054, 1.875], [1.361, 4.797, 1.614], [11.361, 9.648, 2.58], [6.95, 3.569, 10.224], [6.193, 0.916, 7.908], [2.607, 5.836, 8.823], [7.845, 10.427, 6.355], [4.698, 10.618, 9.018], [8.67, 3.687, 3.634], [2.438, 10.192, 7.332], [8.306, 1.085, 4.669], [1.437, 3.102, 3.805]]}}, "run_times": ["melt and quench on the learned potential PET-MAD-S 1.6 (with VASP's single points, to correct its pressure), 6 runs (96 to 104 atoms): 5,594 to 16,414 s each on 4 vCPUs (AMD EPYC, Intel Xeon).", "r²SCAN+rVV10 relaxation in VASP, 6 runs (96 to 104 atoms): 722 to 2,689 s each on 16 vCPUs (AMD EPYC).", "r²SCAN response to a field in VASP, 4 runs (101 to 104 atoms): 2,859 to 4,791 s each on 16 vCPUs (AMD EPYC, Intel Xeon).", "r²SCAN response to a field in VASP (again, by damped steps, as the Born charges had missed their sum rule) (101 atoms): 3,139 s on 16 vCPUs (AMD EPYC).", "r²SCAN+rVV10 force constants in VASP, 4 runs (101 to 104 atoms): 1,064 to 2,738 s each on 16 vCPUs (AMD EPYC, Intel Xeon).", "r²SCAN+rVV10 elastic constants in VASP, 6 runs (96 to 104 atoms): 2,030 to 4,405 s each on 16 vCPUs (AMD EPYC, Intel Xeon).", "HSE06 levels in VASP, 4 runs (101 to 104 atoms): 314 to 857 s each on 16 vCPUs (AMD EPYC).", "r²SCAN optical spectrum in VASP, 4 runs (101 to 104 atoms): 1,034 to 2,179 s each on 16 vCPUs (AMD EPYC)."]}